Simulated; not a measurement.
{"series": "Wet etching of SiF₃–OSiH₃, with 2 further water molecules", "what_changes": "the etchant", "about": "These values are gathered from the members' own records, and the series may have further members that aren't given here. A pair of members is compared in the methods that have both. The methods disagree on it if two put it in opposite orders, each by more than any stated margin, and it's otherwise too close to tell if one is within that margin. Signs are counted likewise. A percentage is null where the mean size is within the margin. Agreement between methods doesn't show that they're right.", "quantities": [{"quantity": "the free-energy barrier at 25 °C, in kJ/mol, as the largest rise from the separate reactants, their complex or an intermediate", "methods_and_checks": ["Each cluster is a free molecule, whose name gives the bond that breaks after a dash, or as atoms 1 and 2 of its SMILES, and one step's rate isn't a film's etch rate. The functionals' values are def2-TZVPD single points by PySCF 2.15.1, in SMD water unless another continuum is named, on B3LYP-D4's structures, which a learned potential proposed, and with B3LYP-D4's vibrations. Any CCSD(T) is Psi4 1.11's DLPNO, with MP2's correction to the basis limit and ωB97M-V's solvation. The separate reactants are the cluster alone, and the etchant with its waters, each at 1 mol/L but for water, which is pure. Every method's barrier is along the path whose top is the lowest found by ωB97M-V, though it may start from a minimum beside that path, and every method's highest free energy is on that same path, which needn't be the lowest by the other methods. These calculations missed their check against measurements. ωB97M-V's barriers are 13 kJ/mol (17%) off on average for molecules in water, and order 49 of 53 clearly different pairs rightly, but its differences are about as far off as the measured ones are large. Against films' etch rates it's 27 kJ/mol (30%) off for Si, Ge and their compounds, and 44 (54%) too low for metals' oxides. It orders only 24 of 35 clear pairs of films rightly, and wrongly makes nitride faster than silica in dilute HF, and Ge slower than Si in H₂O₂.", {"for": ["OH⁻", "H₃O⁺ (hydrolysis)"], "about": "Water's own path also runs in such a bath, so a barrier above water's doesn't mean that this etchant slows the step."}, {"for": ["H₃O⁺ (hydrolysis)"], "about": "H₃O⁺ has to stay beside the bond, and one of its own few waters attacks, so its barrier is probably higher than in a bath. "}], "members": [{"member": "water", "note": "Associative.", "ωB97M-V": 31.9, "PBE0-D3(BJ)": 35.0, "r²SCAN-D4": 27.4, "LC-ωPBE-D3(BJ)": 37.0, "CCSD(T)": 42.5, "ωB97M-V in C-PCM": 35.2}, {"member": "OH⁻", "note": "Associative.", "ωB97M-V": 72.1, "PBE0-D3(BJ)": 69.2, "r²SCAN-D4": 59.8, "LC-ωPBE-D3(BJ)": 67.2, "CCSD(T)": 85.4, "ωB97M-V in C-PCM": 73.7}, {"member": "H₃O⁺ (hydrolysis)", "note": "Associative. Its record lists a doubt.", "PBE0-D3(BJ)": 66.9, "r²SCAN-D4": 62.4, "LC-ωPBE-D3(BJ)": 67.0, "CCSD(T)": 79.6, "ωB97M-V in C-PCM": 90.7}, {"member": "HF", "note": "Associative.", "ωB97M-V": 42.5, "PBE0-D3(BJ)": 53.2, "r²SCAN-D4": 37.2, "LC-ωPBE-D3(BJ)": 49.5, "CCSD(T)": 58.5, "ωB97M-V in C-PCM": 59.1}, {"member": "F⁻", "note": "Associative.", "ωB97M-V": 48.9, "PBE0-D3(BJ)": 46.6, "r²SCAN-D4": 36.9, "LC-ωPBE-D3(BJ)": 43.8, "CCSD(T)": 62.2, "ωB97M-V in C-PCM": 48.6}, {"member": "HF₂⁻", "note": "Associative. Its record lists a doubt.", "ωB97M-V": 35.6, "PBE0-D3(BJ)": 39.3, "r²SCAN-D4": 30.1, "LC-ωPBE-D3(BJ)": 41.6, "CCSD(T)": 40.6, "ωB97M-V in C-PCM": 38.8}, {"member": "H₃PO₄", "note": "Associative.", "ωB97M-V": 53.4, "PBE0-D3(BJ)": 57.2, "r²SCAN-D4": 49.2, "LC-ωPBE-D3(BJ)": 54.1, "ωB97M-V in C-PCM": 66.9}]}, {"quantity": "the path's highest free energy above the separate reactants at 25 °C, in kJ/mol", "methods_and_checks": ["Each cluster is a free molecule, whose name gives the bond that breaks after a dash, or as atoms 1 and 2 of its SMILES, and one step's rate isn't a film's etch rate. The functionals' values are def2-TZVPD single points by PySCF 2.15.1, in SMD water unless another continuum is named, on B3LYP-D4's structures, which a learned potential proposed, and with B3LYP-D4's vibrations. Any CCSD(T) is Psi4 1.11's DLPNO, with MP2's correction to the basis limit and ωB97M-V's solvation. The separate reactants are the cluster alone, and the etchant with its waters, each at 1 mol/L but for water, which is pure. Every method's barrier is along the path whose top is the lowest found by ωB97M-V, though it may start from a minimum beside that path, and every method's highest free energy is on that same path, which needn't be the lowest by the other methods. These calculations missed their check against measurements. ωB97M-V's barriers are 13 kJ/mol (17%) off on average for molecules in water, and order 49 of 53 clearly different pairs rightly, but its differences are about as far off as the measured ones are large. Against films' etch rates it's 27 kJ/mol (30%) off for Si, Ge and their compounds, and 44 (54%) too low for metals' oxides. It orders only 24 of 35 clear pairs of films rightly, and wrongly makes nitride faster than silica in dilute HF, and Ge slower than Si in H₂O₂.", {"for": ["OH⁻", "H₃O⁺ (hydrolysis)"], "about": "Water's own path also runs in such a bath, so a barrier above water's doesn't mean that this etchant slows the step."}, {"for": ["H₃O⁺ (hydrolysis)"], "about": "H₃O⁺ has to stay beside the bond, and one of its own few waters attacks, so its barrier is probably higher than in a bath. "}], "members": [{"member": "water", "ωB97M-V": 31.9, "PBE0-D3(BJ)": 35.0, "r²SCAN-D4": 27.4, "LC-ωPBE-D3(BJ)": 37.0, "CCSD(T)": 42.5, "ωB97M-V in C-PCM": 35.2}, {"member": "OH⁻", "ωB97M-V": 30.3, "PBE0-D3(BJ)": 33.7, "r²SCAN-D4": 28.3, "LC-ωPBE-D3(BJ)": 34.0, "CCSD(T)": 33.4, "ωB97M-V in C-PCM": 33.8}, {"member": "H₃O⁺ (hydrolysis)", "PBE0-D3(BJ)": 66.9, "r²SCAN-D4": 62.4, "LC-ωPBE-D3(BJ)": 67.0, "CCSD(T)": 79.6, "ωB97M-V in C-PCM": 90.7}, {"member": "HF", "ωB97M-V": 42.5, "PBE0-D3(BJ)": 53.2, "r²SCAN-D4": 37.2, "LC-ωPBE-D3(BJ)": 49.5, "CCSD(T)": 58.5, "ωB97M-V in C-PCM": 59.1}, {"member": "F⁻", "ωB97M-V": 24.2, "PBE0-D3(BJ)": 28.2, "r²SCAN-D4": 21.3, "LC-ωPBE-D3(BJ)": 29.5, "CCSD(T)": 27.3, "ωB97M-V in C-PCM": 28.9}, {"member": "HF₂⁻", "ωB97M-V": 35.6, "PBE0-D3(BJ)": 39.3, "r²SCAN-D4": 30.1, "LC-ωPBE-D3(BJ)": 41.6, "CCSD(T)": 40.6, "ωB97M-V in C-PCM": 38.8}, {"member": "H₃PO₄", "ωB97M-V": 53.4, "PBE0-D3(BJ)": 57.2, "r²SCAN-D4": 49.2, "LC-ωPBE-D3(BJ)": 54.1, "ωB97M-V in C-PCM": 66.9}]}, {"quantity": "the free energy of the whole reaction with the neutral reagent, between separate molecules with no explicit water at 25 °C, in kJ/mol", "methods_and_checks": ["Each cluster is a free molecule, whose name gives the bond that breaks after a dash, or as atoms 1 and 2 of its SMILES, and one step's rate isn't a film's etch rate. The functionals' values are def2-TZVPD single points by PySCF 2.15.1, in SMD water unless another continuum is named, on B3LYP-D4's structures, which a learned potential proposed, and with B3LYP-D4's vibrations. Any CCSD(T) is Psi4 1.11's DLPNO, with MP2's correction to the basis limit and ωB97M-V's solvation. The separate reactants are the cluster alone, and the etchant with its waters, each at 1 mol/L but for water, which is pure.", "Against eight measured equilibria, ωB97M-V's net reactions are 28 kJ/mol (109%) too favourable for the four in which HF replaces a borate's OH, and 6 (47%) off on average for the rest.", {"for": ["HF"], "about": "Against the NBS tables (Wagman et al., J. Phys. Chem. Ref. Data 11, Suppl. 2, 1982), ωB97M-V in SMD hydrates a lone HF 14 kJ/mol (43%) too weakly, and a water 4 kJ/mol (16%) too strongly, which by itself makes the side with HF too high."}], "members": [{"member": "water", "ωB97M-V": 1.5, "PBE0-D3(BJ)": 1.7, "r²SCAN-D4": 0.1, "LC-ωPBE-D3(BJ)": 3.7, "CCSD(T)": 4.0, "ωB97M-V in C-PCM": 2.2}, {"member": "HF", "ωB97M-V": -10.3, "PBE0-D3(BJ)": -9.0, "r²SCAN-D4": -14.7, "LC-ωPBE-D3(BJ)": -5.9, "CCSD(T)": -10.4, "ωB97M-V in C-PCM": -7.1}, {"member": "H₃PO₄", "ωB97M-V": 25.9, "PBE0-D3(BJ)": 25.7, "r²SCAN-D4": 24.9, "LC-ωPBE-D3(BJ)": 26.6, "CCSD(T)": 26.6, "ωB97M-V in C-PCM": 27.4}], "agreement": {"margin": 4.0, "all methods": {"on_each_member's_sign": {"agree": 2, "disagree": 0, "too_close_to_tell": 1}, "on_each_pair's_order": {"agree": 3, "disagree": 0}}, "PBE0-D3(BJ) against ωB97M-V": {"on_each_member's_sign": {"agree": 2, "disagree": 0, "too_close_to_tell": 1}, "on_each_pair's_order": {"agree": 3, "disagree": 0}, "mean_difference": 0.433, "mean_absolute_difference_as_percent_of_the_mean_size": 4.5, "mean_absolute_difference_in_changes_between_members_as_percent_of_their_mean_size": 4.1}, "r²SCAN-D4 against ωB97M-V": {"on_each_member's_sign": {"agree": 2, "disagree": 0, "too_close_to_tell": 1}, "on_each_pair's_order": {"agree": 3, "disagree": 0}, "mean_difference": -2.27, "mean_absolute_difference_as_percent_of_the_mean_size": 18.0, "mean_absolute_difference_in_changes_between_members_as_percent_of_their_mean_size": 9.4}, "LC-ωPBE-D3(BJ) against ωB97M-V": {"on_each_member's_sign": {"agree": 2, "disagree": 0, "too_close_to_tell": 1}, "on_each_pair's_order": {"agree": 3, "disagree": 0}, "mean_difference": 2.43, "mean_absolute_difference_as_percent_of_the_mean_size": 19.4, "mean_absolute_difference_in_changes_between_members_as_percent_of_their_mean_size": 10.2}, "CCSD(T) against ωB97M-V": {"on_each_member's_sign": {"agree": 2, "disagree": 0, "too_close_to_tell": 1}, "on_each_pair's_order": {"agree": 3, "disagree": 0}, "mean_difference": 1.03, "mean_absolute_difference_as_percent_of_the_mean_size": 8.8, "mean_absolute_difference_in_changes_between_members_as_percent_of_their_mean_size": 7.2}, "ωB97M-V in C-PCM against ωB97M-V": {"on_each_member's_sign": {"agree": 2, "disagree": 0, "too_close_to_tell": 1}, "on_each_pair's_order": {"agree": 3, "disagree": 0}, "mean_difference": 1.8, "mean_absolute_difference_as_percent_of_the_mean_size": 14.3, "mean_absolute_difference_in_changes_between_members_as_percent_of_their_mean_size": 6.9}}}]}